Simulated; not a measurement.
{"formula": "Rb4RuO5", "space_group": "C2", "property": "Mössbauer parameters", "of": {"nucleus": "99Ru"}, "method": {"name": "r²SCAN", "program": "dft", "known_error": "In our tests its isomer shifts missed 11 measured ones by 0.06 mm/s on average, of a range of 1.9."}, "notes": ["The parameters are for atoms at rest. Velocities are for the γ ray of 89.4 keV. The coupling is eQVzz, for the excited level's tabulated quadrupole moment Q of +231 mb (Stone, IAEA, INDC(NDS)-0833, 2021).", "The hyperfine field rests on the calculated magnetic order, leaves out its orbital and dipolar parts, which can be as large, and isn't given as a value. In our tests on two oxides, with parallel spins, it was 0.9 and 2.9 times the measured one.", "The isomer shift is against Ru metal, from the density at the nucleus by a straight line that is fitted to the measured shifts of 11 sites. Four of those are complex ions, which we calculated in salts of our own choice. We haven't compared this nucleus's calculated couplings with measured ones.", "The gradients are those of the magnetic state, whose order, uneven filling of the orbitals or slight distortion can give a site a gradient or an asymmetry that the structure's symmetry forbids.", "The gradient at Ru depends on how its open d shell is filled, which spin–orbit coupling, left out here, can change. In our tests on four salts of Fe with nearly degenerate d orbitals, the splittings were mostly 1.6 to 3 times too large.", "The remaining notes are on the crystal's structure and ground state.", "r²SCAN can choose the wrong magnetic order, or give one to a crystal that really has none."], "caution": "The crystal's structure or ground state is in some doubt; see the notes after the results.", "values": {"sites": {"Ru": {"isomer_shift_mm_per_s": 0.37, "quadrupole_coupling_mm_per_s": -2.02, "Vzz_1e21_V_per_m2": -26.1, "asymmetry": 0.28, "Vzz_axis": "towards a neighbouring O", "contact_hyperfine_field_T": null}}}, "structure": {"cell": {"a": 11.452, "b": 5.923, "c": 7.807, "beta": 129.66}, "sites": [["Rb", "4c", 0.1187, 0, 0.8322], ["Rb", "4c", 0.1961, 0.5454, 0.6013], ["Ru", "2a", 0, 0.4959, 0], ["O", "2a", 0, 0.1933, 0], ["O", "4c", 0.0711, 0.4989, 0.8285], ["O", "4c", 0.173, 0.6367, 0.228]], "relaxed_in": "r²SCAN", "starting_structure": "a calculated one from the Alexandria database"}, "ground_state": {"method": "r²SCAN", "program": "dft", "energy_above_hull_meV_per_atom": 21, "magnetic_order": "antiferromagnetic"}, "notes_on_the_results": {"notes": ["At Ru the calculation gives a contact hyperfine field of size 30.1 T.", "By Löwdin's projections, Ru's d orbitals hold 5.96 electrons, and dxy + dx²−y² − (dxz + dyz)/2 − dz² is −0.38, with z along the axis of Vzz. These counts move charge from anions to cations, so they compare only between sites with like neighbours, and to about 0.03 electron. A positive imbalance makes Vzz more positive, but uneven p orbitals, which aren't counted, often outweigh it.", "The remaining notes are on the crystal's structure and ground state.", "The crystal's relaxation began in space group I4 with 10 atoms in the primitive cell, and didn't keep that symmetry.", "The crystal lies 21 meV per atom above another structure of this formula, one built by analogy with a form of Rb₄WO₅, in space group P-1.", "Without a U, the gap in r²SCAN of a compound with moments on an open d shell can be several times too narrow.", "The ground state leaves out spin–orbit coupling, which is strong on Ru, and can change or remove the moments, and with them the order and any gap."]}, "run_times": {"this_property": ["r²SCAN single point with electric field gradients (20 atoms, 108 k-points, spin-polarised): 51 s on 16 vCPUs (AMD EPYC).", "r²SCAN single point (20 atoms, 108 k-points, spin-polarised): 67 s on 16 vCPUs (AMD EPYC).", "Together these used 31 vCPU-minutes."]}}